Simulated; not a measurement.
{"film": "amorphous In–Al oxide (In:Al = 2:1)", "defect": "one added H", "method": "Plane-wave PAW DFT in our DFT code, at the one k-point (¼, ¼, ¼) and at the film's own fixed lattice. r²SCAN found the structures, with the middle of a smooth cutoff at 330 eV in the searches and then at 540 eV. HSE06, DD-PBE0 and HISS are single points at those structures, at 510 eV. DD-PBE0 has 1/ε∞ = 0.284 of exact exchange, by the film's calculated ε∞, and HISS is a double range-separated hybrid. An even number of electrons was relaxed without spin, and then tested for a lower magnetic state in r²SCAN, but in the hybrids only at saddles with a narrow gap. \"HSE06, relaxed\" is no single point, but has each structure converged again in HSE06. At each charge DFT relaxed starting structures about the site, and for a full shell that stayed there a learned potential proposed more. The lowest form at the site was taken, which needn't be the lowest in the cell. Where hops were searched, it then settled, step by step, into any lower minimum that it reaches with its electrons kept, either over less than 0.2 eV or, if that minimum is no hop away, by a way no higher than its lowest hop. Values are for the settled form unless they say otherwise. H was searched throughout one sphere, of radius 3.5 Å about an O, so its forms lie at different places. At +1 it's a hydroxyl. At −1 it was searched as H⁻ on metal, and separately as a hydroxyl beside two electrons that metals trap within 4.2 Å of the H, and a level takes the lower of those in each method unless it says otherwise. That second search mostly began by drawing two metals together as the O between them made way, or by making room for a lone pair on any Sn, Sb or Ge. It had no learned potential, hops or settling, so how fast its form arises is unknown, and charge 0 wasn't started from it. A formation energy has the Fermi level at the conduction edge, counts O from ½O₂ and H from ½H₂ at rest, and has Kumagai and Oba's correction for a charge's images. A level (q/q′) is the Fermi level at which those charges tie. Levels are counted from the same method's conduction edge in the perfect cell, with its atoms at rest, so a negative one is in the gap and a positive one in the band. A hop moves an O or H by over 1.5 Å to another site, or changes what an H is bonded to. It keeps any trapped electrons at every minimum and saddle on its way, and in r²SCAN has a barrier back of at least 0.15 eV. Its barrier is r²SCAN's highest saddle over the start, with no zero-point energy or correction for images. Where it has several, those within 0.1 eV of that one were tested too, and some lower ones, as where its prefactor is large. Its rate adds the waiting time over any of them that lengthens the wait by a quarter or more in some method. An untested one may still be the slowest. A rate is along that one way, and counts no time in any minimum but the start. A hop's end may fall further. A single hop may be undone, so these aren't the activation energies of diffusion. Rates are from harmonic transition-state theory with quantum modes and no thermal expansion, times Skodje and Truhlar's tunnelling factor for a parabolic barrier. A prefactor is one saddle's rate divided by exp(−barrier/kT), so it includes the zero-point energy, which the barrier leaves out. Every method's rate has r²SCAN's prefactor, in which any other mode within 15 cm⁻¹ of zero counts as 15. A site that has no such form, as one that traps nothing, has no value. A hop is a site's lowest of its sort in r²SCAN, even where the defect would sooner ionise. A site has no value where none of that sort was converged, and may have none where its search suggests a lower one, so those that have one needn't be typical. Nor has it one in a method in which the hop is shallow, with a filled level at its start or a counted saddle over the conduction edge or within 0.3 eV of it. Two sites of a cell that give the same values, as where they lead to one form, count once. Each quantity is over the sites that have it in all the methods shown, and a method that lacks over a fifth of its sites isn't shown. Sites are grouped by the metals about the vacant site, the hydroxyl's O or the hydride, and for a level about the O that was taken out.", "film's_making": "The film is modelled by 6 cubic and periodic cells of 150 atoms, with no surface and no hydrogen of their own. They're fully oxidised (In at +3, Al at +3), so no cation dopes them, and they have no carriers. A learned potential cooled each from a melt, at 30 K/ps from 1,900 to 700 K, at no pressure. Its cations began mixed at random, and cells so small can't show whether they would separate. r²SCAN relaxed the cells to zero pressure, though a cube keeps a shear stress, mostly of 1 to 2 GPa, and aged them: it put a vacancy (neutral, and +2) or a proton at each O, or a hydride beside each metal atom, relaxed, undid that and relaxed again, and kept forms that were over 0.04 eV lower with no O–O or metal–metal bond. A wider search can still find lower ones. A sputtered or ALD film isn't made so, and its structure may differ.", "known_errors": {"levels": "A random sample of defects was repeated, across some tens of amorphous oxides of In or Sn with various other cations. At the same structures, 34 r²SCAN levels differed in VASP by 0.03 eV, and 70 formation energies by 0.05 (root mean squares; 2 and 4% of the gap). From each method's conduction edge, 136 levels lay on average 0.53 eV higher in r²SCAN than in the RPA with G₀W₀'s edge, and 0.38 higher in HSE06 (20 and 14% of G₀W₀'s gap). DD-PBE0's and HISS's differed from the RPA's by 2 and 4% of it (root mean squares), though their gaps are 19 and 23% wider. None of those was a one-electron level, or that of a hydroxyl's own search. At 16 sites in ten oxides with other cations than In, Ga and Zn, about 50% more starts were added to r²SCAN's search for a hydroxyl at −1. Fourteen kept their energy within 0.05 eV. One came out 0.09 eV higher, and one 0.74 lower, which lowers its level by about a third of r²SCAN's gap. The following tests are of the same methods in amorphous In–Ga–Zn oxides. At 34 sites r²SCAN's search was repeated with twice the effort and another seed. Of their 60 forms, 49 kept their energy within 0.05 eV. Seven came out lower, by up to 0.4 eV (about 30% of r²SCAN's gap), and four higher, by up to 0.75. Forms in five compositions were relaxed again in cells eight times as large, in r²SCAN at the lower cutoff and with no new search. Some bare vacancies then gave their electrons to the band, and fell by 0.4 to 1.5 eV (30% of r²SCAN's gap or more), so the small cell can hold forms that a film wouldn't. They were all three neutral ones whose filled level lay within 0.3 eV of the conduction edge, three of 13 from there to 0.7, and seven of nine at +1 within 0.6, but none of 13 deeper forms. With electrons kept at the defect, 39 levels moved by 0.05 eV (root mean square; 4% of that gap), and 81 formation energies by 0.06, but 20 others, in which more than five atoms move over 0.5 Å, by 0.18 (15%). Those tests were made before the hydroxyl was searched at −1. With about twice the starts its energy stayed within 0.05 eV at 17 of 24 sites, fell at six, by up to 0.3 eV (about 25% of r²SCAN's gap), and rose at one, by 0.4. A site then also starts from the whole cell's other minima, which lowered about one in eight, by a median of 0.3 eV and up to 1.2. Others may be missed by as much. In cells eight times as large, 20 forms with two electrons trapped beside one H were relaxed again too. Five of the nine whose filled level lay over r²SCAN's conduction edge or within 0.3 eV of it gave them to the band, but none of 11 deeper ones. With their electrons kept, their levels moved by 0.05 eV (root mean square; 3% of r²SCAN's gap). With the hydroxyl, 13 r²SCAN levels differed in VASP by 0.02 eV (2% of the gap), and 11 lay on average 0.57 eV over the RPA's, HSE06's 0.36 over, DD-PBE0's 0.04 under and HISS's 0.06 over (19, 12, 1 and 2% of G₀W₀'s gap). The correction for images puts its whole charge at the H, which by a model of two point charges lowers its level by about 0.02 eV.", "hops": "A random sample of defects was repeated, across some tens of amorphous oxides of In or Sn with various other cations. At the same structures, 55 r²SCAN barriers differed in VASP by 0.04 eV (root mean square; 5% of their mean). Against the RPA at the same structures, 227 barriers differed by 14% of their mean in r²SCAN, 8% in HSE06, 7% in DD-PBE0 and 18% in HISS (root mean squares). On average r²SCAN's were 7% lower, and HISS's 7% higher. The following tests are of the same methods in amorphous In–Ga–Zn oxides, and not in this film. At 34 sites r²SCAN's search was repeated with twice the effort and another seed. Of their 50 lowest barriers, 37 stayed within 0.05 eV. The rest moved by a median of 24%, and three several-fold, mostly as the defect began in another form. At the full cutoff and with opposite finite differences, 12 hops' r²SCAN prefactors moved by 0.08 of a decade (root mean square; 20%), but the harmonic approximation itself wasn't tested. Converged again in cells eight times as large, in r²SCAN at the lower cutoff, 61 barriers moved by 0.10 eV (root mean square; 12% of their mean), and most where the defect rearranges the film widely. Nine more had saddles whose filled level lay over r²SCAN's conduction edge or within 0.3 eV of it, and at least four of those ionised. Even with their electrons kept at the defect, the nine fell by 25% on average (17% in HSE06 at those structures), and two by over 75%. "}, "lab_check": {"levels": "Nothing that this method gives for defects in this film has been checked against measurements. Against six measured amorphous oxides with Sn or Mg, HSE06's gaps were on average 31% too narrow, and HISS's and DD-PBE0's 12 and 15% off (root mean squares). What follows is of the same method in oxides of In, Ga and Zn alone. We found no measured thermodynamic level or formation energy of this defect in an amorphous film, so those and their trends with composition are unchecked. r²SCAN and HSE06 make H a shallow donor in crystalline ZnO, In₂O₃ and β-Ga₂O₃, as H or muonium is observed to be, while DD-PBE0 and HISS put its (+1/−1) level 0.3 eV under β-Ga₂O₃'s conduction edge. In dense amorphous InGaZnO₄ each method makes the lowest H⁺ stabler than the lowest H⁻ up to the conduction edge, in all eight cells, and in HSE06 no neutral atom was stable at any of 58 sites, as measured carriers and muons imply. A hydroxyl beside two trapped electrons, which was searched after that check, is stabler than the cell's lowest H⁺ at the edge in one of them in DD-PBE0 and HISS, and in none in r²SCAN or HSE06. With no bar set, H⁻'s filled level there (at the 50 or so sites where it stood out from the valence band) was on average 27% shallower in HSE06 than a measured state that grows with H but may be OH's, and 3 to 6% deeper in HISS and DD-PBE0. Five of hydrogen's harmonic wavenumbers in crystalline ZnO and In₂O₃ were 5.3% from measured ones in r²SCAN (root mean square, with the stretches' anharmonicity taken out), which just misses our bar of 5%. HSE06's gap of amorphous InGaZnO₄ is 21% under measured ones, and DD-PBE0's and HISS's are 8 to 9% over.", "hops": "Nothing that this method gives for defects in this film has been checked against measurements. Against six measured amorphous oxides with Sn or Mg, HSE06's gaps were on average 31% too narrow, and HISS's and DD-PBE0's 12 and 15% off (root mean squares). What follows is of the same method in oxides of In, Ga and Zn alone. We found no measurement of single hops in a film, or of H⁻'s, so only H⁺'s long-range diffusion was tested. For H⁺ in crystalline In₂O₃, HSE06's diffusivity at 450 °C was 6 times the measured one, within our bar of 30 times, but its activation energy was 44% (0.21 eV) too high, which misses our bar of 25%. In amorphous InGaZnO₄, HSE06's diffusivity (a geometric mean of eight cells) was off from four measured ones by a factor of 12 (from the logarithms' root mean square), within the bar of 30, being about 12 times too low at 100 °C and 19 times too high at 400. Its activation energy was 54% (0.44 eV) over the slope through those four, which misses the bar of 25%, and the other methods' were 46 to 68% over. The search was widened after the first comparison, in which HSE06 had a factor of 14 and 61%. The four are from one study, by way of a later paper's figure, of films rich in H whose ratio we took to be 1:1:1, and don't lie on one line: deuterium's slope up to 200 °C is 0.89 eV, and H's from 300 °C is 1.29. In crystalline ZnO, where we set no bar as measured slopes disagree, HSE06's diffusivity at 300 °C was about 85 times two measured ones, which traps may lower. Models of films' anneals and transistors' drift that were built on like calculations have missed their tests against measurements."}, "density_g/cm³": 5.73, "sites": "12 in 6 cells, each chosen at random, apart from its cell's others", "mean_gap_eV": {"r²SCAN": 1.67, "HSE06": 2.67, "DD-PBE0": 3.7, "HISS": 3.61, "HSE06, relaxed": 2.72}, "sites_that_trap_no_further_electrons_in_r²SCAN,_which_alone_searched_them": 0, "other_sites_by_their_stable_charge_at_the_conduction_edge,_before_any_hop": {"r²SCAN": {"+1": 12}, "HSE06": {"+1": 12}, "DD-PBE0": {"+1": 7, "−1": 5}, "HISS": {"+1": 9, "−1": 3}, "HSE06, relaxed": {"+1": 12}}, "sites_whose_lowest_way_out_found_in_r²SCAN_is_to_ionise,_by_charge": {"−1": 7}, "the level (+1/−1) from the conduction edge, in eV": {"sites": 12, "mean": {"r²SCAN": 0.65, "HSE06": 0.5, "DD-PBE0": 0.09, "HISS": 0.22, "HSE06, relaxed": 0.44}, "standard_deviation": {"r²SCAN": 0.16, "HSE06": 0.19, "DD-PBE0": 0.21, "HISS": 0.23, "HSE06, relaxed": 0.18}, "least": {"r²SCAN": 0.42, "HSE06": 0.19, "DD-PBE0": -0.24, "HISS": -0.17, "HSE06, relaxed": 0.16}, "most": {"r²SCAN": 0.86, "HSE06": 0.77, "DD-PBE0": 0.43, "HISS": 0.54, "HSE06, relaxed": 0.68}, "note": "At 5 of those 12 sites it rests on a form that is shallow in r²SCAN, with a filled level over the conduction edge or within 0.3 eV of it, and half or more of such forms ionised in a larger cell of an In–Ga–Zn oxide."}, "the level (+1/−1) from the conduction edge once each charge has made the most downhill of its lowest few hops, if any, in eV": {"sites": 12, "mean": {"r²SCAN": 0.65, "HSE06": 0.5, "DD-PBE0": 0.09, "HISS": 0.22, "HSE06, relaxed": 0.44}, "standard_deviation": {"r²SCAN": 0.16, "HSE06": 0.19, "DD-PBE0": 0.21, "HISS": 0.23, "HSE06, relaxed": 0.18}, "least": {"r²SCAN": 0.42, "HSE06": 0.19, "DD-PBE0": -0.24, "HISS": -0.17, "HSE06, relaxed": 0.16}, "most": {"r²SCAN": 0.86, "HSE06": 0.77, "DD-PBE0": 0.43, "HISS": 0.54, "HSE06, relaxed": 0.68}, "note": "At 5 of those 12 sites it rests on a form that is shallow in r²SCAN, with a filled level over the conduction edge or within 0.3 eV of it, and half or more of such forms ionised in a larger cell of an In–Ga–Zn oxide."}, "the formation energy at charge +1, in eV": {"sites": 12, "mean": {"r²SCAN": -0.72, "HSE06": -0.61, "DD-PBE0": -0.19, "HISS": -0.3, "HSE06, relaxed": -0.56}, "standard_deviation": {"r²SCAN": 0.17, "HSE06": 0.17, "DD-PBE0": 0.17, "HISS": 0.17, "HSE06, relaxed": 0.16}, "least": {"r²SCAN": -0.97, "HSE06": -0.81, "DD-PBE0": -0.4, "HISS": -0.54, "HSE06, relaxed": -0.79}, "most": {"r²SCAN": -0.36, "HSE06": -0.22, "DD-PBE0": 0.19, "HISS": 0.1, "HSE06, relaxed": -0.21}}, "the formation energy at charge −1, in eV": {"sites": 12, "mean": {"r²SCAN": 0.58, "HSE06": 0.38, "DD-PBE0": -0.02, "HISS": 0.13, "HSE06, relaxed": 0.32}, "standard_deviation": {"r²SCAN": 0.28, "HSE06": 0.35, "DD-PBE0": 0.38, "HISS": 0.42, "HSE06, relaxed": 0.34}, "least": {"r²SCAN": 0.15, "HSE06": -0.14, "DD-PBE0": -0.59, "HISS": -0.57, "HSE06, relaxed": -0.16}, "most": {"r²SCAN": 1.0, "HSE06": 0.84, "DD-PBE0": 0.57, "HISS": 0.68, "HSE06, relaxed": 0.82}, "note": "At 5 of those 12 sites it rests on a form that is shallow in r²SCAN, with a filled level over the conduction edge or within 0.3 eV of it, and half or more of such forms ionised in a larger cell of an In–Ga–Zn oxide."}, "the highest filled Kohn–Sham level with over 8% on H, where that is near or over the valence edge, at charge −1, from the conduction edge, in eV": {"sites": 11, "mean": {"r²SCAN": -1.29, "HSE06": -2.1, "DD-PBE0": -3.08, "HISS": -2.89, "HSE06, relaxed": -2.17}, "standard_deviation": {"r²SCAN": 0.18, "HSE06": 0.2, "DD-PBE0": 0.21, "HISS": 0.23, "HSE06, relaxed": 0.19}, "least": {"r²SCAN": -1.63, "HSE06": -2.45, "DD-PBE0": -3.44, "HISS": -3.26, "HSE06, relaxed": -2.48}, "most": {"r²SCAN": -1.0, "HSE06": -1.76, "DD-PBE0": -2.73, "HISS": -2.49, "HSE06, relaxed": -1.87}, "note": "It leaves out any site whose level is buried in the valence band in one of these methods, and so may be too shallow."}, "the trapped electrons' Kohn–Sham level, where it's the highest filled one, at charge −1, from the conduction edge, in eV": {"sites": 12, "mean": {"r²SCAN": -0.36, "HSE06": -0.86, "DD-PBE0": -1.73, "HISS": -1.3, "HSE06, relaxed": -1.04}, "standard_deviation": {"r²SCAN": 0.41, "HSE06": 0.52, "DD-PBE0": 0.58, "HISS": 0.68, "HSE06, relaxed": 0.4}, "least": {"r²SCAN": -1.01, "HSE06": -1.66, "DD-PBE0": -2.59, "HISS": -2.27, "HSE06, relaxed": -1.78}, "most": {"r²SCAN": 0.36, "HSE06": 0.12, "DD-PBE0": -0.6, "HISS": 0.03, "HSE06, relaxed": -0.34}, "note": "It leaves out any site whose level is buried in the valence band in one of these methods, and so may be too shallow. At 5 of those 12 sites it rests on a form that is shallow in r²SCAN, with a filled level over the conduction edge or within 0.3 eV of it, and half or more of such forms ionised in a larger cell of an In–Ga–Zn oxide."}, "the level (+1/−1) from the conduction edge with H⁻ alone at −1, in eV": {"sites": 12, "mean": {"r²SCAN": 0.92, "HSE06": 0.79, "DD-PBE0": 0.36, "HISS": 0.44, "HSE06, relaxed": 0.75}, "standard_deviation": {"r²SCAN": 0.17, "HSE06": 0.17, "DD-PBE0": 0.17, "HISS": 0.19, "HSE06, relaxed": 0.16}, "least": {"r²SCAN": 0.6, "HSE06": 0.42, "DD-PBE0": -0.03, "HISS": -0.01, "HSE06, relaxed": 0.4}, "most": {"r²SCAN": 1.17, "HSE06": 1.02, "DD-PBE0": 0.59, "HISS": 0.67, "HSE06, relaxed": 0.95}}, "the formation energy at charge −1 with H⁻ alone, in eV": {"sites": 12, "mean": {"r²SCAN": 1.12, "HSE06": 0.97, "DD-PBE0": 0.52, "HISS": 0.58, "HSE06, relaxed": 0.93}, "standard_deviation": {"r²SCAN": 0.22, "HSE06": 0.24, "DD-PBE0": 0.25, "HISS": 0.29, "HSE06, relaxed": 0.23}, "least": {"r²SCAN": 0.83, "HSE06": 0.62, "DD-PBE0": 0.14, "HISS": 0.08, "HSE06, relaxed": 0.58}, "most": {"r²SCAN": 1.5, "HSE06": 1.41, "DD-PBE0": 0.99, "HISS": 1.17, "HSE06, relaxed": 1.34}}, "the energy at charge −1 of the hydroxyl beside trapped electrons, over H⁻'s, in eV": {"sites": 12, "mean": {"r²SCAN": -0.54, "HSE06": -0.59, "DD-PBE0": -0.54, "HISS": -0.38, "HSE06, relaxed": -0.61}, "standard_deviation": {"r²SCAN": 0.33, "HSE06": 0.38, "DD-PBE0": 0.42, "HISS": 0.54, "HSE06, relaxed": 0.37}, "least": {"r²SCAN": -1.04, "HSE06": -1.19, "DD-PBE0": -1.21, "HISS": -1.25, "HSE06, relaxed": -1.15}, "most": {"r²SCAN": 0.01, "HSE06": -0.02, "DD-PBE0": 0.04, "HISS": 0.44, "HSE06, relaxed": -0.02}, "note": "At 5 of those 12 sites it rests on a form that is shallow in r²SCAN, with a filled level over the conduction edge or within 0.3 eV of it, and half or more of such forms ionised in a larger cell of an In–Ga–Zn oxide."}, "the barrier of the lowest hop found at charge +1 (the proton moves to another O), in eV": {"sites": 12, "mean": {"r²SCAN": 0.7, "HSE06": 0.69, "DD-PBE0": 0.7, "HISS": 0.72, "HSE06, relaxed": 0.68}, "standard_deviation": {"r²SCAN": 0.22, "HSE06": 0.2, "DD-PBE0": 0.21, "HISS": 0.23, "HSE06, relaxed": 0.21}, "least": {"r²SCAN": 0.37, "HSE06": 0.4, "DD-PBE0": 0.4, "HISS": 0.42, "HSE06, relaxed": 0.38}, "most": {"r²SCAN": 1.09, "HSE06": 1.07, "DD-PBE0": 1.09, "HISS": 1.16, "HSE06, relaxed": 1.08}}, "log10 of the rate per second of the lowest hop found at charge +1 (the proton moves to another O), at 100 °C": {"sites": 12, "mean": {"r²SCAN": 4.1, "HSE06": 4.2, "DD-PBE0": 4.1, "HISS": 3.7, "HSE06, relaxed": 4.3}, "standard_deviation": {"r²SCAN": 3.1, "HSE06": 2.8, "DD-PBE0": 2.9, "HISS": 3.2, "HSE06, relaxed": 2.9}}, "log10 of the rate per second of the lowest hop found at charge +1 (the proton moves to another O), at 250 °C": {"sites": 12, "mean": {"r²SCAN": 6.5, "HSE06": 6.6, "DD-PBE0": 6.5, "HISS": 6.2, "HSE06, relaxed": 6.6}, "standard_deviation": {"r²SCAN": 2.2, "HSE06": 2.1, "DD-PBE0": 2.1, "HISS": 2.3, "HSE06, relaxed": 2.1}}, "log10 of the rate per second of the lowest hop found at charge +1 (the proton moves to another O), at 400 °C": {"sites": 12, "mean": {"r²SCAN": 7.9, "HSE06": 7.9, "DD-PBE0": 7.9, "HISS": 7.6, "HSE06, relaxed": 8.0}, "standard_deviation": {"r²SCAN": 1.7, "HSE06": 1.6, "DD-PBE0": 1.7, "HISS": 1.8, "HSE06, relaxed": 1.7}}, "the barrier of the lowest hop found at charge −1 (H moves among the metals), in eV": {"sites": 10, "mean": {"r²SCAN": 0.8, "HSE06": 0.83, "DD-PBE0": 0.85, "HISS": 0.92, "HSE06, relaxed": 0.83}, "standard_deviation": {"r²SCAN": 0.35, "HSE06": 0.35, "DD-PBE0": 0.35, "HISS": 0.36, "HSE06, relaxed": 0.35}, "least": {"r²SCAN": 0.24, "HSE06": 0.32, "DD-PBE0": 0.35, "HISS": 0.42, "HSE06, relaxed": 0.34}, "most": {"r²SCAN": 1.28, "HSE06": 1.34, "DD-PBE0": 1.36, "HISS": 1.47, "HSE06, relaxed": 1.33}, "note": "In r²SCAN the defect would probably ionise first at 5 of them."}, "log10 of the rate per second of the lowest hop found at charge −1 (H moves among the metals), at 100 °C": {"sites": 10, "mean": {"r²SCAN": 2.5, "HSE06": 2.1, "DD-PBE0": 1.8, "HISS": 0.8, "HSE06, relaxed": 2.1}, "standard_deviation": {"r²SCAN": 4.6, "HSE06": 4.6, "DD-PBE0": 4.6, "HISS": 4.8, "HSE06, relaxed": 4.5}}, "log10 of the rate per second of the lowest hop found at charge −1 (H moves among the metals), at 250 °C": {"sites": 10, "mean": {"r²SCAN": 5.5, "HSE06": 5.2, "DD-PBE0": 5.1, "HISS": 4.3, "HSE06, relaxed": 5.2}, "standard_deviation": {"r²SCAN": 3.3, "HSE06": 3.2, "DD-PBE0": 3.2, "HISS": 3.3, "HSE06, relaxed": 3.2}}, "log10 of the rate per second of the lowest hop found at charge −1 (H moves among the metals), at 400 °C": {"sites": 10, "mean": {"r²SCAN": 7.2, "HSE06": 7.0, "DD-PBE0": 6.8, "HISS": 6.3, "HSE06, relaxed": 7.0}, "standard_deviation": {"r²SCAN": 2.5, "HSE06": 2.5, "DD-PBE0": 2.5, "HISS": 2.6, "HSE06, relaxed": 2.4}}, "the barrier of the lowest hop found at charge −1 (from H on metal to a hydroxyl), in eV": {"sites": 6, "mean": {"HSE06": 1.07, "DD-PBE0": 1.11, "HISS": 1.22, "HSE06, relaxed": 1.07}, "standard_deviation": {"HSE06": 0.21, "DD-PBE0": 0.22, "HISS": 0.28, "HSE06, relaxed": 0.22}, "least": {"HSE06": 0.76, "DD-PBE0": 0.81, "HISS": 0.95, "HSE06, relaxed": 0.75}, "most": {"HSE06": 1.41, "DD-PBE0": 1.49, "HISS": 1.72, "HSE06, relaxed": 1.42}, "note": "In r²SCAN the defect would probably ionise first at 4 of them, and the hop is shallow at 2 of them, where a larger cell would probably lower its barrier."}, "log10 of the rate per second of the lowest hop found at charge −1 (from H on metal to a hydroxyl), at 100 °C": {"sites": 6, "mean": {"HSE06": -0.5, "DD-PBE0": -1.0, "HISS": -2.5, "HSE06, relaxed": -0.4}, "standard_deviation": {"HSE06": 2.8, "DD-PBE0": 2.8, "HISS": 3.3, "HSE06, relaxed": 2.9}}, "log10 of the rate per second of the lowest hop found at charge −1 (from H on metal to a hydroxyl), at 250 °C": {"sites": 6, "mean": {"HSE06": 3.4, "DD-PBE0": 3.1, "HISS": 1.9, "HSE06, relaxed": 3.4}, "standard_deviation": {"HSE06": 2.0, "DD-PBE0": 2.0, "HISS": 2.3, "HSE06, relaxed": 2.0}}, "log10 of the rate per second of the lowest hop found at charge −1 (from H on metal to a hydroxyl), at 400 °C": {"sites": 6, "mean": {"HSE06": 5.6, "DD-PBE0": 5.3, "HISS": 4.5, "HSE06, relaxed": 5.6}, "standard_deviation": {"HSE06": 1.5, "DD-PBE0": 1.5, "HISS": 1.8, "HSE06, relaxed": 1.5}}}